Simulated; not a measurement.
{"material": "amorphous Zr₅₇Sc₃₅Sr₈ oxide", "nominal_atomic_percent": {"O": 63.57, "Sc": 12.75, "Sr": 2.91, "Zr": 20.77}, "how_its_cells_were_made": "The learned potential PET-MAD-S 1.6 cooled 6 melts of about 99 atoms (starting temperature 3700 to 4100 K) at 81 to 90 K/ps, with its pressure corrected to DFT's, to 45% of their starting temperature, and then to 300 K in a few ps. VASP, in r²SCAN+rVV10 without spin, then relaxed each glass's atoms and volume at 0 K. Springs kept the hot anions from pairing. So fast a quench leaves more disorder than a real glass has, and the composition may really crystallise or unmix.", "cell": "Number 2 of 6. One cell's values scatter about the glass's.", "atoms_in_the_cell": {"O": 61, "Sc": 12, "Sr": 3, "Zr": 20}, "structure": {"method": "A learned potential's quench, last relaxed in r²SCAN+rVV10 by our DFT code.", "cubic_cell_side_angstrom": 10.79, "positions_angstrom": {"O": [[8.09, 7.79, 3.88], [7.67, 6.04, 7.5], [3.05, 7.12, 4.76], [4.3, 4.26, 5.49], [4.24, 9.24, 1.62], [9.98, 3.14, 9.72], [0.4, 4.19, 5.11], [4.5, 1.9, 2.56], [3.99, 0.57, 0.11], [7.08, 3.74, 5.48], [0.65, 0.07, 6.56], [9.69, 8.39, 1.58], [4.64, 1.67, 5.32], [1.58, 2.28, 10.36], [9.32, 3.25, 6.86], [7.22, 1.3, 4.72], [2.88, 4.39, 0.11], [4.39, 9.11, 7.38], [2.2, 10.45, 2.82], [6.64, 0.0, 10.24], [8.14, 8.5, 9.5], [5.23, 7.66, 3.28], [9.46, 6.33, 5.4], [2.62, 5.65, 8.57], [6.0, 6.37, 5.54], [9.3, 0.08, 9.95], [0.56, 5.66, 10.71], [1.53, 3.03, 7.59], [9.02, 0.65, 6.95], [3.75, 6.03, 2.17], [8.95, 8.78, 7.0], [6.4, 0.33, 7.61], [5.84, 4.62, 3.16], [4.93, 10.28, 3.86], [5.25, 8.45, 9.75], [0.77, 5.55, 2.79], [0.16, 8.36, 4.38], [1.72, 8.12, 7.65], [6.88, 8.07, 1.28], [3.06, 10.1, 5.34], [2.83, 9.68, 9.33], [7.1, 2.4, 2.27], [1.76, 8.16, 1.98], [4.52, 3.6, 8.04], [9.79, 10.58, 3.76], [6.68, 9.2, 5.49], [9.77, 2.45, 4.4], [7.08, 3.48, 8.12], [5.75, 5.86, 0.04], [3.04, 7.47, 10.7], [9.14, 4.81, 3.16], [9.98, 2.2, 1.78], [3.69, 0.8, 7.64], [0.72, 10.5, 0.69], [2.0, 2.03, 5.21], [10.62, 5.36, 8.13], [2.0, 2.58, 2.55], [5.21, 2.94, 0.13], [8.35, 5.73, 10.07], [7.48, 10.61, 2.08], [5.16, 6.18, 8.33]], "Sc": [[1.94, 6.18, 1.27], [10.06, 9.79, 5.58], [0.33, 9.51, 2.59], [6.83, 6.9, 9.39], [4.57, 4.53, 9.84], [3.2, 2.51, 0.83], [9.84, 6.9, 3.34], [0.22, 2.21, 6.26], [7.59, 2.04, 6.69], [3.33, 8.76, 3.6], [6.58, 9.11, 3.35], [5.87, 1.22, 1.0]], "Sr": [[1.18, 6.29, 6.07], [7.46, 4.62, 1.32], [10.43, 7.39, 9.39]], "Zr": [[4.91, 7.39, 1.14], [5.86, 2.82, 3.92], [5.88, 4.82, 6.96], [2.6, 9.62, 0.59], [3.5, 7.49, 8.69], [4.88, 10.44, 9.18], [8.19, 9.35, 0.61], [3.09, 1.08, 3.83], [8.6, 1.3, 3.19], [5.14, 10.43, 5.9], [4.52, 5.91, 4.12], [10.61, 1.48, 0.01], [8.89, 4.44, 8.63], [2.31, 10.0, 7.24], [1.25, 4.3, 9.41], [0.37, 3.62, 3.14], [7.72, 7.46, 5.86], [8.19, 10.28, 8.34], [9.06, 4.4, 5.16], [3.35, 2.68, 6.74]]}}, "density": {"method": "The volume that VASP's r²SCAN+rVV10 gave after the learned potential's quench.", "known_error": "It was 4% from the measured density (root mean square) in 45 oxide glasses and dense films.", "g_per_cm3": 4.76}, "thermal_conductivity": {"method": "Calculated by the harmonic theory of Allen and Feldman, in r²SCAN+rVV10 without spin, by our plane-wave PAW DFT code. That relaxed the cell's atoms again at its volume, to 0.003 eV/Å, and found its force constants by perturbation theory, at 500 eV and Γ. They were interpolated to 4×4×4 wavevectors, with the long-ranged forces of the Born charges. A mode's diffusivity sums its couplings to the others by the heat flux, and we gave that sum's delta function a Gaussian's standard deviation of 1.2 meV, which is four spacings of the lower half of the modes. The modes have Bose–Einstein statistics, and the structure is frozen at every temperature. Anharmonicity, the long free paths of sound waves, any electrons' heat and a film's interfaces are left out.", "known_error": "It usually reads low, and it failed its check on films. For about 55 bulk oxide glasses at room temperature, it gave a median 0.8 of the measured value, and 0.65 to 1.1 for eight in ten. About a quarter of those were measured as diffusivities, which we multiplied by our own heat capacities. For 19 oxide and nitride films the median was 0.8 too, but that range was 0.5 to 1.6, and it predicted the changes between one laboratory's films no better than assuming none. In–Zn and In–Ga–Zn oxides read 0.45 to 0.75, and no oxide of Hf or Zr could be checked. Other temperatures are nearly unchecked, and the cold values can be much lower still, as Si₃N₄'s was at 100 K.", "at_300_k_w_per_m_k": 0.978, "along_x_y_and_z_at_300_k_w_per_m_k": [0.981, 0.978, 0.976], "by_temperature_w_per_m_k": {"100 K": 0.461, "150 K": 0.668, "200 K": 0.812, "250 K": 0.911, "300 K": 0.978, "400 K": 1.06, "500 K": 1.1, "600 K": 1.13}}, "dielectric_response": {"method": "Perturbation theory in r²SCAN+rVV10 by our DFT code, on a shifted 2×2×2 mesh, with the ions' part from the harmonic modes at Γ. One soft mode can dominate that part in a cell.", "known_error": "These weren't themselves checked against measurements. In 356 oxide cells both constants were a median 2% above those of a method in VASP, whose static constant erred by about 25% against measured oxides. That one was 1.6 to 1.8 times too high for five of nine films with much La or Zr, and only 0.4 to 0.6 of the four highest measured constants, those of Nb₂O₅, SrTa₂O₆, LaLuO₃ and a bismuth borate.", "electronic_dielectric_constant": 4.32, "static_dielectric_constant": 19.1, "mean_born_charges_e": {"O": -2.49, "Sc": 3.78, "Sr": 2.67, "Zr": 4.93}}, "run_times": ["r²SCAN+rVV10 relaxation, perturbation theory with a field and Allen–Feldman sums in our DFT code (96 atoms): 555 s on 16 vCPUs (AMD EPYC)."]}